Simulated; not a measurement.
{"formula": "PbLu2Br2", "space_group": "R-3m", "property": "relaxed structure and formation energy", "method": {"name": "r²SCAN+rVV10", "program": "our DFT code", "known_error": "On layered crystals in our tests, it missed measured formation enthalpies by 0.08 eV per atom and volumes by 1.9% on average. Its competing phases and elements may have used any of our builds. Put on one zero, their energies agreed within 0.13 meV per atom in nine of ten, but about one magnetic run in fifty ended in another state."}, "notes": ["The hull is built from a list of measured and predicted phases of these elements, in the same method. Most of those were relaxed by a learned potential and then loosely by DFT, which in a few left the potential's cell as it was.", "Without spin–orbit coupling, which lowers free atoms of Tl, Pb, Bi and Po, the cohesive energy is too high.", "The formation energy is relative to fcc Pb, hcp Lu (ferromagnetic in r²SCAN+rVV10, unlike the real metal; the moments lower that metal by about 25 meV per Lu atom) and solid Br₂.", "Our list of phases has no other structure of this formula, so none was compared.", "Without spin–orbit coupling, the gap in r²SCAN+rVV10 of a compound of Pb, Bi or Po can be far wider than the real one, as it is in PbTe and Bi₂Te₃.", "With spin–orbit coupling a gap in r²SCAN+rVV10 is usually too narrow, so it needn't be nearer the real one than the gap without."], "caution": "Some of these results are doubtful; see the notes after them.", "structure": {"cell": {"a": 4.203, "c": 29.17}, "sites": [["Lu", "6c", 0, 0, 0.3913], ["Pb", "3a", 0, 0, 0], ["Br", "6c", 0, 0, 0.2189]], "relaxed_in": "r²SCAN+rVV10", "before_relaxation": {"source": "a guess, made by putting other elements into a structure that a learned potential had relaxed, and scaling its cell", "space_group": "R-3m", "cell": {"a": 4.106, "c": 33.19}, "sites": [["Lu", "6c", 0, 0, 0.378], ["Pb", "3a", 0, 0, 0], ["Br", "6c", 0, 0, 0.229]]}}, "values": {"formation_energy_eV_per_atom": -1.3, "energy_above_hull_meV_per_atom": 79, "cohesive_energy_eV_per_atom": 4.35, "band_gap_eV": 0.11, "gap_is_direct": false, "least_direct_gap_eV": 0.83, "density_g_per_cm3": 8.0, "volume_Å3_per_atom": 29.76, "magnetic_order": "none", "formation_energy_with_spin_orbit_eV_per_atom": -1.317, "band_gap_with_spin_orbit_eV": 0.0, "states_at_fermi_level_with_spin_orbit_per_eV_per_atom": 0.08, "dimensions_of_bonding": 2, "is_polar": false, "nearest_neighbours_Å": {"Lu–Br": 2.93, "Pb–Lu": 2.96}, "neighbours": {"Lu": "3 Br at 2.93 Å and 3 Pb at 2.96 Å", "Pb": "6 Lu at 2.96 Å [octahedron]", "Br": "3 Lu at 2.93 Å"}, "lowest_mixture_of_other_formulas": [{"formula": "LuBr3", "space_group": "C2/m", "share_of_atoms": 0.533, "formation_energy_eV_per_atom": -2.062, "structure_is_by_analogy": true}, {"formula": "Lu4Pb3", "space_group": "I-43d", "share_of_atoms": 0.467, "formation_energy_eV_per_atom": -0.598, "structure_is_by_analogy": true}], "energy_above_that_mixture_meV_per_atom": 79}, "notes_on_the_results": {"notes": ["DFT reaches this structure both by itself and after a learned potential has taken the relaxation's first steps. No distortion of lower symmetry was looked for, except any that an order of spins or orbitals brings, so the crystal may be unstable against one.", "The values with spin–orbit coupling rest on a further run, with no atom moved. All the others leave it out. In our tests on six compounds, our DFT code and VASP differed by 0.01 eV per atom on average in the coupling's effect on the formation energy. The states at the Fermi level that it has with the coupling are averaged over about 0.1 eV. The states at the Fermi level with the coupling are only rough, and may be far too few, since their tetrahedra aren't corrected for the bands' curvature.", "With a gap as narrow as this crystal's, r²SCAN+rVV10 can put the wrong valley lowest, as it does in Ge.", "Through its 3 Br, Lu shares corners with 6 Lu (Lu–Br–Lu 92°). That count leaves out Pb.", "The strongest bonds, judged by their lengths, form layers, and the shortest contact between those is Br–Br at 3.90 Å.", "No moments survive from a start with parallel spins.", "The band gap is indirect, from Γ to the zone-boundary point k = (0, 0.5, 1). The least direct gap lies at the zone-boundary point k = (0, 0.5, 1). Here k is in the reciprocal axes of the conventional cell.", "With spin–orbit coupling it has no gap, as the valence and conduction bands overlap by at least 0.16 eV."]}, "run_times": {"relaxation_and_ground_state": ["The learned potential PET-MAD, first guess at the structure, which DFT may not use (5 atoms): 19 s on 4 vCPUs (Intel Xeon).", "Our DFT code, r²SCAN+rVV10 single point, 7 runs (5 atoms): from 4 s (100 k-points, light settings) to 12 s (392 k-points) on 4 vCPUs (Intel Xeon), summing to 52 s.", "Our DFT code, r²SCAN+rVV10 relaxation, 2 runs (5 atoms, 338 k-points): 6 s (2 steps) and 9 s (6 steps) on 16 vCPUs (Intel Xeon).", "Our DFT code, r²SCAN+rVV10 relaxation, 2 runs (5 atoms, 100 k-points): 9 s (2 steps) and 11 s (8 steps) on 4 vCPUs (Intel Xeon).", "Our DFT code, r²SCAN+rVV10 single point with band energies, 2 runs (5 atoms, 200 k-points): 8 s (bands at 89 k-points) and 9 s (bands at 13 k-points) on 4 vCPUs (Intel Xeon).", "Our DFT code, r²SCAN+rVV10+SOC single point with band energies (5 atoms, 100 k-points, bands at 9 k-points): 11 s on 4 vCPUs (Intel Xeon).", "Our DFT code, r²SCAN+rVV10+SOC single point with density of states (5 atoms, 121 k-points, 968-point k-mesh for the density of states): 16 s on 16 vCPUs (Intel Xeon).", "Together these used 16 vCPU-minutes."]}}